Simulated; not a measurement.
{"material": "Os(0001) on HfGeO₄(001) (scheelite structure)", "family": "metal films on oxides and halides", "design": {"metal": "Os(0001)", "substrate": "HfGeO4(001)"}, "interface": "Os(0001) on HfGeO₄(001) (scheelite structure)", "metal_structure": "hcp", "model": "A clean film on a clean face, at 0 K. It is strained to a common cell with at least six of its atoms to a layer, and never to a smaller one or a multiple of that, even where the two lattices match, so it usually meets the face at many different sites. The work of adhesion is the work to part them, or twice the metal's surface energy if that is less. The contact angle follows from it by the Young–Dupré equation.", "method": "r²SCAN+rVV10 with PAW at 450 eV, in the DFT code. The learned potential PET-MAD searched for the face's reconstruction and the film's placing, and DFT relaxed the lowest that it found, with the ceramic's lower half held and the film's outer layers rigid. There is no dipole correction. Each material's crystal and surface energy, and an insulator's band edges, were calculated once beforehand, and aren't among this design's timed runs.", "check_against_measurements": {"summary": "The work of adhesion was compared with published wetting, mostly read at second hand (Harding 1970, Ogino 1973, Li 1992, Gladkikh 2015, and others). Nearly all is of liquid drops, whose works were divided by 0.78, the median ratio of the liquids' measured tensions to the calculated surface energies. On 46 pairs, changes were 0.73 J/m² off, against 0.84 for predicting none, but changes of substrate alone were no better than predicting none, and Fe, Co and Ni on silica came out about 1 J/m² too low. So the least change is supported only for a change of metal. A single contact angle, fitted to all pairs, does better, at 0.60. Pairs that reacted in the laboratory were left out, though some are allowed here, such as Ti on MgO. The angle was not scored, and the height and the barrier are unchecked. Three pairs that were found later, on Y₂O₃ and BaTiO₃, were missed by 0.4 to 0.6 J/m², and leave those figures nearly as they are. Only 16 of the listed crystals were compared, so the rest are unchecked, as are films of Sb, Bi and compounds.", "properties": {"work of adhesion": {"bar": "missed, with an error in a change of 0.73 J/m² where at most 0.45 was allowed, and 73% of signs right where 80% were needed", "least_change_taken_as_resolved": "0.8 J/m²"}}, "failed": {"a work of adhesion's change between two substrates": "an error in a change of 0.68 J/m², against a bar of 0.45 and 0.60 for predicting no change"}}, "known_limit": "The work to part is the strained film's, while the metal's surface energy is the unstrained one. The contact angle, the cap on the work of adhesion and any interface energy therefore mix the two, and may be biased where the strain changes the film's area by over 5%, as it does in this cell. The size of that bias wasn't calculated.", "work_of_adhesion_J_per_m2": 2.07, "work_to_part_J_per_m2": 2.07, "work_to_part_before_sides_relax_J_per_m2": 4.41, "work_to_part_by_PET_MAD_J_per_m2": 1.47, "given_back_as_sides_relax_J_per_m2": {"film": 0.02, "ceramic": 2.32}, "contact_angle_degrees": 116, "metal_surface_energy_J_per_m2": 3.64, "ceramic_surface_energy_mean_of_both_faces_J_per_m2": 1.44, "first_layer_above_highest_ceramic_atom_angstrom": 1.93, "first_layer_to_nearest_ceramic_atom": {"Os–O": {"least_angstrom": 1.95, "mean_angstrom": 2.52, "film_atoms": 10, "film_atoms_near_the_least": 6, "near_means_within_angstrom": 0.35}, "Os–Hf": {"least_angstrom": 3.34, "mean_angstrom": 3.58, "film_atoms": 10, "film_atoms_near_the_least": 8, "near_means_within_angstrom": 0.35}, "Os–Ge": {"least_angstrom": 2.51, "mean_angstrom": 3.17, "film_atoms": 10, "film_atoms_near_the_least": 2, "near_means_within_angstrom": 0.35}}, "in_the_top_angstrom_of_a_cell_of_the_bare_face": "2 O, 1 Ge and 1 Hf", "area_angstrom2": 70.4, "film_principal_strains": [0.0649, 0.0247], "angle_as_laid_between_film_shortest_in_plane_bond_and_face_shortest_repeat_degrees": 0.0, "k_mesh": [5, 2, 1], "electron_barrier_with_HSE06_edges_eV": 2.17, "ceramic_HSE06_gap_on_its_mesh_eV": 6.27, "barrier_range_over_the_middle_atoms_eV": 0.5, "barrier_definition": "The bulk's HSE06 conduction edge, lined up on the electrostatic potential at the slab's middle atoms, less the slab's r²SCAN+rVV10 Fermi level. The range is the span of those atoms' line-ups. That span is between single sites of a thin, relaxed slab, and isn't the mean's error. In 173 test designs the innermost atoms alone moved the mean by at most about 0.25 eV.", "bulk_HSE06_and_r2SCAN_edges_seconds_on_16_CPUs": 67, "crystals": ["HfGeO₄ is indexed in I41/a, with a = 4.846 Å, c = 10.479 Å, as DFT relaxed it. It started from the Crystallography Open Database's entry 1001684, which PET-MAD relaxed first."], "structure_relaxed_by_PET_MAD": {"cell_angstrom": [[4.846, 0.0, 0.0], [0.0, 14.537, 0.0], [0.0, 0.0, 29.148]], "elements": ["O", "O", "O", "O", "O", "O", "Hf", "Hf", "Hf", "Ge", "Ge", "Ge", "O", "O", "O", "O", "O", "O", "O", "O", "O", "O", "O", "O", "Ge", "Ge", "Ge", "Hf", "Hf", "Hf", "O", "O", "O", "O", "O", "O", "O", "O", "O", "O", "O", "O", "Hf", "Hf", "Hf", "Ge", "Ge", "Ge", "O", "O", "O", "O", "O", "O", "O", "O", "O", "O", "O", "O", "Hf", "Hf", "Hf", "Ge", "Ge", "Ge", "O", "O", "O", "O", "O", "O", "Os", "Os", "Os", "Os", "Os", "Os", "Os", "Os", "Os", "Os", "Os", "Os", "Os", "Os", "Os", "Os", "Os", "Os", "Os", "Os", "Os", "Os", "Os", "Os", "Os", "Os", "Os", "Os", "Os", "Os", "Os", "Os", "Os", "Os", "Os", "Os", "Os", "Os", "Os", "Os"], "positions_angstrom": [[1.046, 1.183, 5.5], [1.046, 6.029, 5.5], [1.046, 10.874, 5.5], [3.799, 3.662, 5.5], [3.799, 8.507, 5.5], [3.799, 13.353, 5.5], [2.423, 4.845, 6.467], [2.423, 9.691, 6.467], [2.423, 14.537, 6.467], [0.0, 2.422, 6.219], [0.0, 7.268, 6.219], [0.0, 12.114, 6.219], [1.24, 3.304, 7.172], [1.24, 8.15, 7.172], [1.24, 12.995, 7.172], [3.606, 1.541, 7.172], [3.606, 6.387, 7.172], [3.606, 11.232, 7.172], [3.52, 4.006, 8.188], [3.52, 8.852, 8.188], [3.52, 13.697, 8.188], [1.326, 0.839, 8.188], [1.326, 5.685, 8.188], [1.326, 10.53, 8.188], [4.846, 14.537, 9.004], [4.846, 4.846, 9.004], [4.846, 9.691, 9.004], [2.423, 2.423, 9.004], [2.423, 7.268, 9.004], [2.423, 12.114, 9.004], [4.01, 1.3, 9.866], [4.01, 6.145, 9.866], [4.01, 10.991, 9.866], [0.836, 3.546, 9.866], [0.836, 8.392, 9.866], [0.836, 13.237, 9.866], [1.621, 1.366, 10.923], [1.578, 6.125, 10.803], [1.572, 10.966, 10.736], [3.27, 3.568, 10.802], [3.227, 8.328, 10.925], [3.274, 13.262, 10.736], [4.809, 2.482, 11.623], [4.887, 7.212, 11.624], [4.846, 12.114, 11.569], [2.534, 14.566, 11.652], [2.425, 4.846, 11.676], [2.315, 9.665, 11.653], [3.873, 0.851, 12.51], [3.72, 5.723, 12.498], [3.621, 10.54, 12.478], [1.129, 3.972, 12.5], [0.975, 8.845, 12.514], [1.226, 13.694, 12.477], [1.402, 1.512, 14.1], [1.119, 6.474, 13.554], [1.137, 11.275, 13.269], [3.722, 3.225, 13.546], [3.442, 8.19, 14.11], [3.709, 12.961, 13.266], [5.011, 14.478, 14.15], [4.844, 4.846, 14.165], [4.68, 9.759, 14.154], [2.64, 2.534, 14.946], [2.202, 7.163, 14.95], [2.422, 12.12, 14.157], [1.421, 3.939, 15.232], [1.317, 9.688, 15.392], [1.302, 13.064, 15.183], [3.525, -0.001, 15.385], [3.412, 5.75, 15.221], [3.532, 11.169, 15.185], [3.597, 14.401, 17.314], [6.059, 12.911, 17.282], [3.573, 17.195, 17.292], [6.033, 15.787, 17.368], [3.599, 20.154, 17.28], [6.06, 18.646, 17.286], [3.633, 23.015, 17.362], [6.101, 21.611, 17.295], [3.595, 25.885, 17.282], [6.061, 24.409, 17.319], [4.397, 15.782, 19.38], [6.829, 14.303, 19.366], [4.41, 18.684, 19.337], [6.835, 17.244, 19.374], [4.424, 21.562, 19.361], [6.832, 20.125, 19.344], [4.415, 24.504, 19.359], [6.829, 23.025, 19.384], [4.409, 12.857, 19.323], [6.831, 25.955, 19.331], [3.609, 14.318, 21.493], [6.032, 12.864, 21.493], [3.609, 17.225, 21.493], [6.032, 15.772, 21.493], [3.609, 20.133, 21.493], [6.032, 18.679, 21.493], [3.609, 23.04, 21.493], [6.032, 21.586, 21.493], [3.609, 25.947, 21.493], [6.032, 24.494, 21.493], [4.417, 15.772, 23.648], [6.84, 14.318, 23.648], [4.417, 18.679, 23.648], [6.84, 17.225, 23.648], [4.417, 21.586, 23.648], [6.84, 20.133, 23.648], [4.417, 24.494, 23.648], [6.84, 23.04, 23.648], [4.417, 12.864, 23.648], [6.84, 25.948, 23.648]]}, "structure_relaxed_by_DFT": {"cell_angstrom": [[4.846, 0.0, 0.0], [0.0, 14.537, 0.0], [0.0, 0.0, 29.148]], "elements": ["O", "O", "O", "O", "O", "O", "Hf", "Hf", "Hf", "Ge", "Ge", "Ge", "O", "O", "O", "O", "O", "O", "O", "O", "O", "O", "O", "O", "Ge", "Ge", "Ge", "Hf", "Hf", "Hf", "O", "O", "O", "O", "O", "O", "O", "O", "O", "O", "O", "O", "Hf", "Hf", "Hf", "Ge", "Ge", "Ge", "O", "O", "O", "O", "O", "O", "O", "O", "O", "O", "O", "O", "Hf", "Hf", "Hf", "Ge", "Ge", "Ge", "O", "O", "O", "O", "O", "O", "Os", "Os", "Os", "Os", "Os", "Os", "Os", "Os", "Os", "Os", "Os", "Os", "Os", "Os", "Os", "Os", "Os", "Os", "Os", "Os", "Os", "Os", "Os", "Os", "Os", "Os", "Os", "Os", "Os", "Os", "Os", "Os", "Os", "Os", "Os", "Os", "Os", "Os", "Os", "Os"], "positions_angstrom": [[1.046, 1.183, 5.5], [1.046, 6.029, 5.5], [1.046, 10.874, 5.5], [3.799, 3.662, 5.5], [3.799, 8.507, 5.5], [3.799, 13.353, 5.5], [2.423, 4.845, 6.467], [2.423, 9.691, 6.467], [2.423, 14.537, 6.467], [0.0, 2.422, 6.219], [0.0, 7.268, 6.219], [0.0, 12.114, 6.219], [1.24, 3.304, 7.172], [1.24, 8.15, 7.172], [1.24, 12.995, 7.172], [3.606, 1.541, 7.172], [3.606, 6.387, 7.172], [3.606, 11.232, 7.172], [3.52, 4.006, 8.188], [3.52, 8.852, 8.188], [3.52, 13.697, 8.188], [1.326, 0.839, 8.188], [1.326, 5.685, 8.188], [1.326, 10.53, 8.188], [4.846, 14.537, 9.004], [4.846, 4.846, 9.004], [4.846, 9.691, 9.004], [2.423, 2.423, 9.004], [2.423, 7.268, 9.004], [2.423, 12.114, 9.004], [4.01, 1.3, 9.866], [4.01, 6.145, 9.866], [4.01, 10.991, 9.866], [0.836, 3.546, 9.866], [0.836, 8.392, 9.866], [0.836, 13.237, 9.866], [1.619, 1.354, 10.908], [1.57, 6.133, 10.788], [1.576, 10.959, 10.719], [3.27, 3.566, 10.78], [3.225, 8.341, 10.905], [3.276, 13.27, 10.706], [4.807, 2.479, 11.645], [4.878, 7.23, 11.664], [4.844, 12.108, 11.574], [2.532, 14.555, 11.66], [2.423, 4.852, 11.659], [2.318, 9.67, 11.678], [3.866, 0.85, 12.499], [3.727, 5.708, 12.471], [3.637, 10.534, 12.473], [1.135, 3.971, 12.473], [0.98, 8.853, 12.514], [1.214, 13.692, 12.462], [1.392, 1.508, 14.077], [1.139, 6.464, 13.508], [1.144, 11.268, 13.229], [3.728, 3.223, 13.504], [3.485, 8.163, 14.0], [3.686, 12.972, 13.203], [4.996, 14.462, 14.151], [4.854, 4.847, 14.151], [4.684, 9.783, 14.196], [2.638, 2.551, 14.894], [2.242, 7.16, 14.882], [2.415, 12.135, 14.127], [1.443, 3.946, 15.164], [1.424, 9.716, 15.291], [1.264, 13.025, 15.144], [3.468, -0.093, 15.309], [3.422, 5.749, 15.16], [3.56, 11.236, 15.144], [3.604, 14.36, 17.256], [6.044, 12.889, 17.242], [3.566, 17.15, 17.221], [6.023, 15.78, 17.268], [3.602, 20.14, 17.224], [6.061, 18.636, 17.223], [3.628, 22.987, 17.267], [6.11, 21.62, 17.216], [3.611, 25.9, 17.236], [6.048, 24.406, 17.238], [4.404, 15.758, 19.285], [6.836, 14.304, 19.271], [4.41, 18.674, 19.244], [6.817, 17.226, 19.277], [4.413, 21.556, 19.263], [6.829, 20.111, 19.257], [4.415, 24.482, 19.263], [6.824, 23.042, 19.288], [4.4, 12.856, 19.253], [6.822, 25.925, 19.249], [3.603, 14.309, 21.338], [6.026, 12.855, 21.338], [3.603, 17.216, 21.338], [6.026, 15.762, 21.338], [3.603, 20.124, 21.338], [6.026, 18.67, 21.338], [3.603, 23.031, 21.338], [6.026, 21.577, 21.338], [3.603, 25.938, 21.338], [6.026, 24.485, 21.338], [4.411, 15.762, 23.494], [6.834, 14.309, 23.494], [4.411, 18.67, 23.494], [6.834, 17.216, 23.494], [4.411, 21.577, 23.494], [6.834, 20.124, 23.494], [4.411, 24.485, 23.494], [6.834, 23.031, 23.494], [4.411, 12.855, 23.494], [6.834, 25.938, 23.494]]}, "run_times": ["search of a film's placings with PET-MAD (112 atoms): 158 s on 16 vCPUs (AMD EPYC).", "r²SCAN+rVV10 relaxation of a slab, 5 runs (40 to 112 atoms): 26 to 790 s each on 16 vCPUs (AMD EPYC, Intel Xeon).", "r²SCAN+rVV10 levels of a slab (112 atoms): 88 s on 16 vCPUs (AMD EPYC)."]}